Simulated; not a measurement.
{"material": "amorphous Si₇₄Sc₂₆ oxide", "family": "silicate, aluminate and oxynitride glasses", "design": {"Al": 0, "Mg": 0, "Sr": 0, "La": 0, "Y": 0, "Sc": 26, "Ta": 0, "Ti": 0, "nitrogen": 0}, "nominal_atomic_percent": {"Si": 25.78, "Sc": 9.06, "O": 65.16}, "method": "A learned potential (a NEP fitted to r²SCAN) cooled 16 melts of about 399 atoms from 3992 K at 7 K/ps in LAMMPS. Anions were kept from pairing in the melts, and any percentage of N in the name is of the anions. The densities and neighbours are the potential's, at 300 K, over the 16 that stayed amorphous. The mean coordination counts the anions around a cation, which lie within 2.75 Å of Sc and 2.1 Å of Si. The neighbours are counted in the same way. The rest are means over small cells, which the potential quenched faster. r²SCAN in the DFT code relaxed the atoms without spin, in a cell whose volume the potential had set, and HSE06 was run on the result. A gap lies between a cell's highest filled and lowest empty levels at Γ, so tail and defect states count. The formation energy is from the elements' crystals and O₂ and N₂ molecules, with no correction. The quench is many orders of magnitude faster than any real melt's, and the glass has no hydrogen or pores, so a deposited film may be denser or lighter. This composition may crystallise or unmix when it is really melted.", "check_against_measurements": {"summary": "This method's density was compared with 56 measurements on bulk silicate, aluminate and oxynitride glasses, of which 23 were new after the potential's last refit. It was 4% low on average and 11% low at worst, in the only glass with Ta, and a change between two glasses was off by 3.7% (root mean square). Only one glass had Ti, and every one with nitrogen also had Mg, Sr, Sc, Y or La. The number density is the same quantity over the known mean mass, so it has the same errors. No deposited film was compared, and nor was any gap, formation energy or coordination number.", "properties": {"density": {"bar": "met", "least_change_taken_as_resolved": "8%"}, "number density": {"bar": "met", "least_change_taken_as_resolved": "8%"}}}, "density_g_per_cm3": {"mean": 2.49, "standard_error": 0.01}, "atoms_per_nm3": {"mean": 68.979, "standard_error": 0.276}, "mean_coordination": {"mean": 4.356, "standard_error": 0.008}, "formation_energy_ev_per_atom": {"mean": -3.076, "standard_error": 0.007}, "r2scan_gap_ev": {"mean": 4.529, "standard_error": 0.076}, "hse06_gap_ev": {"mean": 5.849, "standard_error": 0.069}, "each_glass_density_g_per_cm3": [2.508, 2.544, 2.516, 2.447, 2.437, 2.506, 2.526, 2.484, 2.557, 2.515, 2.424, 2.467, 2.465, 2.475, 2.525, 2.443], "neighbours": {"Sc": {"O": {"number": 5.363, "distance_angstrom": 2.143}}, "Si": {"O": {"number": 4.002, "distance_angstrom": 1.628}}}, "small_cells": {"asked": 6, "relaxed": 6, "with_hse06": 6, "whose_relaxation_ended_early": 0, "with_crystalline_order": 0}, "run_times": ["a learned potential's quench at 7 K/ps in LAMMPS, 4 melts to a run, 4 runs (399 atoms): 3,112 to 3,226 s each on 4 vCPUs (AMD EPYC).", "a learned potential's quench of 6 small cells in LAMMPS (83 atoms): 220 s on 4 vCPUs (AMD EPYC).", "r²SCAN relaxation, 6 runs (78 to 83 atoms): 28 to 65 s each on 16 vCPUs (AMD EPYC, Intel Xeon).", "r²SCAN single point, 6 runs (78 to 83 atoms): 6 to 11 s each on 16 vCPUs (AMD EPYC).", "HSE06 single point, 6 runs (78 to 83 atoms): 12 to 20 s each on 16 vCPUs (AMD EPYC)."]}